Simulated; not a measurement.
{"formula": "CaCu2O4", "space_group": "I4_1/a", "property": "barrier to an ion's migration", "of": {"ion": "O", "charge": -2, "mechanism": "vacancy", "path": "the easiest"}, "method": {"name": "r²SCAN in a supercell, on paths from nudged elastic bands in the learned potential PET-MAD", "program": "The DFT code, with UPET 0.3.1 and ASE 3.30 for the paths", "known_error": "For doubly charged ions in crystals without moments we have compared only four barriers with measurements, which plain r²SCAN missed by 0.1 to 0.3 eV, three of them too low."}, "notes": ["The barrier is the least energy, above the lowest form of one isolated vacancy, at which the hops that were found join into an endless path. The energy to make the vacancy, its binding to other defects, and zero-point motion are left out.", "The supercell has 56 atoms and repeats every 8.1 Å, with the crystal's lattice held. The vacancy is made by removing O²⁻, against a uniform background charge, so no polaron goes with it.", "The potential's own figures and the size corrections come from structures that the learned potential PET-MAD relaxed and DFT didn't. The potential was trained on r²SCAN, and has no notion of charge.", "Each energy has its own size correction, for the strain between the defect and its periodic copies, which the potential finds in a cell of 224 atoms. By a sum over point charges, the charge's interaction with its copies makes the barrier too high by about 1.1 eV divided by the static permittivity, which wasn't calculated.", "The search follows a limited number of forms and hops, and can miss a lower path.", "Fixed settings of the search for hops, unless a run says otherwise: BFGS relaxes the defect's forms to 0.015 eV/Å or for 150 steps, whichever comes first. Each hop is first relaxed halfway along, in up to 5 of the roomiest ways past the atoms in between. Only hops that may bear on a barrier, and a few more, get a band, by one of those ways. Another way gets one only if its middle lies below that band's top, so a lower way can be missed. A band starts with 5 to 9 images between its ends, and has springs of 1 eV/Å² and the improved tangent. FIRE moves it to 0.3 eV/Å or for 25 steps, and then, with its top image climbing and looser limits for the others, to 0.04 eV/Å or for 80 steps. A band that passes a resting place is split there. A top image that hasn't settled is then moved on its own, by BFGS. A hop is given up if its ends relax to other places, if over 0.12 eV/Å is left on its top image, or if an atom jumps over 2.2 Å between images. In a larger cell BFGS relaxes each form and saddle to 0.01 eV/Å or for 110 steps, with a saddle kept from moving along its unstable mode, or along its band if none is found. It counts as lost there if its fastest atom's distance to one of its 4 nearest neighbours changes by over 0.3 Å. Any band still running 120 minutes into the search is stopped, and so is any relaxation at 180 minutes.", "Fixed settings of the denser bands in PET-MAD: up to 12 hops that still have no saddle, and may decide the easiest path or the barrier that was asked for, get such bands from two starts, and keep the lower. Those have 7 to 35 images between their ends, whatever number the run has set, and springs of 5 eV/Å². FIRE moves them whole for up to 250 steps, and only then do their top images climb, by BFGS. They are given up 220 minutes into the search, and in this potential the search's other two limits on time are 180 minutes longer than usual.", "Fixed settings of DFT's correction of a hop: it takes up to 10 quasi-Newton steps, which start from the potential's force constants and move no atom over 0.2 Å. They end once the next is predicted to change the energy by under 0.02 eV, or 0.06 after the last that is allowed, and that change is added. A saddle whose first forces reach 0.15 eV/Å (rms) is also tested by a step off it, if any step is left.", "The remaining notes are on the crystal's structure and ground state.", "In our tests on oxides and fluorides of Cu or Ag that is beyond divalent, the gap in r²SCAN was typically 45 to 65% narrower than HSE06's, which may itself be too wide."], "caution": "The crystal's structure or ground state is in some doubt; see the notes after the results.", "values": {"barrier_eV": 1.36, "path_crosses_the_crystal": "in the ab plane", "hops_calculated_in_DFT": [{"between": "two O sites", "length_Å": 3.04, "direction": "in the ab plane", "saddle_above_the_lowest_form_eV": 1.36}, {"between": "two O sites", "length_Å": 2.51, "saddle_above_the_lowest_form_eV": 1.43}], "neighbours_of_the_moving_ion": {"at_the_limiting_saddle": "1 Cu at 1.81 Å, 1 more Cu at 2.24 Å and 2 Ca at 2.29 to 2.46 Å", "nearest_other_atom_there": "O at 2.49 Å", "nearest_Cu_there_had_they_not_moved": "1.78 Å", "nearest_Cu_when_it_is_on_its_lattice_site": "2 at 1.83 Å"}, "size_correction_in_the_barrier_eV": -0.03, "by_the_learned_potential_alone": {"barrier_eV": 1.24, "energies_along_the_limiting_hop_without_size_correction_eV": [0.0, 0.09, 0.82, 1.27, 1.11, 1.07, 0.7, 0.17, 0.02], "limiting_hop_bows_by_Å": 0.3}}, "structure": {"origin_choice": 2, "cell": {"a": 5.706, "c": 9.391}, "sites": [["Ca", "4a", 0, 0.25, 0.125], ["Cu", "8d", 0, 0, 0.5], ["O", "16f", 0.1423, 0.0246, 0.3257]], "relaxed_in": "r²SCAN", "starting_structure": "a calculated one from the Materials Project"}, "ground_state": {"method": "r²SCAN", "program": "dft", "energy_above_hull_meV_per_atom": 0, "magnetic_order": "none"}, "notes_on_the_results": {"notes": ["The path also needs 1 other kind of hop, with a lower saddle, which this calculation left to the potential.", "On the potential's vacancy and saddle, r²SCAN found forces of 0.19 eV/Å (rms). Relaxing them in r²SCAN moved atoms by up to 0.08 Å. That took 1 step for the vacancy and 1 step for the saddle.", "Of 9 candidate hops, the potential has a finished band for 6. With no correction for the cell's size, it has the limiting hop's top at 1.27 eV. The lowest hops that this calculation left to the potential are one of 2.66 Å, with its top at 0.77 eV; one of 3.19 Å in the bc plane, at 2.20 eV; one of 3.53 Å along ⟨120⟩, at 2.28 eV. Those with no finished band include one of 3.18 Å, whose roughly relaxed middle lies at 3.20 eV.", "Joining hops into one network in all three directions takes 1.43 eV, by a calculation that rests partly on structures which only the potential relaxed.", "In the supercell the potential has 1.27 eV for the saddle that limits its own easiest path, and on the same structures, with no atom moved, a second potential, PET-OMat, has 1.09 eV.", "The remaining notes are on the crystal's structure and ground state.", "Learned potentials relaxed some other structures of this formula and put them higher, and DFT didn't calculate them, so one may still be lower."]}, "run_times": {"this_property": ["The learned potential PET-MAD, relaxations and nudged elastic bands for a vacancy's hops, then single points of the smaller cell in PET-OMat (55 atoms, at least 6 paths, minima and saddles relaxed again with 223 atoms): 12 min on 16 vCPUs (AMD EPYC).", "The learned potential PET-MAD, finite-difference Hessian to precondition DFT's steps, 3 runs (55 atoms): 35 to 40 s each on 4 vCPUs (AMD EPYC), summing to 1.9 min.", "r²SCAN single point, 9 runs (55 atoms, 8 k-points, charged cell): 24 to 44 s each on 4 vCPUs (AMD EPYC), summing to 5.0 min.", "Together these used 3.6 vCPU-hours."]}}